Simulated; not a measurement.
{"formula": "VNiPd", "space_group": "Imm2", "property": "magnetic ground state among collinear orders", "method": {"name": "r²SCAN", "program": "dft", "known_error": "On metals of V to Ni other than oxides and halides in our tests, it told rightly whether a magnet has a net moment or is an antiferromagnet in 82 of 96, made strong magnets' net moments 14% too large on average, and gave moments to 13 of 22 that have no magnetic order. Its competing phases and elements may have used any of our builds. Put on one zero, their energies agreed within 0.13 meV per atom in nine of ten, but about one magnetic run in fifty ended in another state."}, "notes": ["The moments are spins alone, and a site's is that within a sphere whose radius is about 0.4 of its atom's shortest bond.", "Plain r²SCAN's moments in the antiferromagnetic metals that we tested were about right where the measured ones are large, but 1 to 2 μB too high where those are about 2 μB or less. Plain r²SCAN also gives moments, small or large, to many metals that have no magnetic order."], "caution": "Some of these results are doubtful; see the notes after them.", "structure": {"cell": {"a": 2.715, "b": 3.492, "c": 8.077}, "sites": [["V", "2a", 0, 0, 0], ["Ni", "2a", 0, 0, 0.3526], ["Pd", "2a", 0, 0, 0.677]], "relaxed_in": "r²SCAN", "starting_structure": "a calculated one from the Alexandria database"}, "values": {"magnetic_order": "antiferromagnetic", "kind_of_order_is_decided_in_this_method": true, "net_moment_μB_per_formula_unit": 0.0, "site_moments_μB": {"V": [0.72, -0.72], "Ni": [0.1, -0.1]}, "list_of_orders": [{"order": "the ground state's order (spins opposed in half of the V–V pairs at 2.70 Å, half at 3.51 Å and 3/4 at 4.60 Å)", "energy_meV_per_magnetic_atom": -12.7}, {"order": "spins opposed in half of the V–V pairs at 2.70 Å, all at 3.51 Å and half at 4.60 Å", "energy_meV_per_magnetic_atom": -10.5}, {"order": "spins opposed in none of the V–V pairs at 2.70 Å, all at 3.51 Å and half at 4.60 Å", "energy_meV_per_magnetic_atom": -9.2}, {"order": "spins opposed in none of the V–V pairs at 2.70 Å, half at 3.51 Å and 3/4 at 4.60 Å", "energy_meV_per_magnetic_atom": -6.8}, {"order": "parallel spins (0.4 μB on V)", "energy_meV_per_magnetic_atom": 0}, {"order": "spins opposed in all of the V–V pairs at 2.70 Å, all at 3.51 Å and half at 4.60 Å (0.5 μB on V)", "energy_meV_per_magnetic_atom": 5.5}]}, "ground_state": {"method": "r²SCAN", "program": "dft", "energy_above_hull_meV_per_atom": 54}, "notes_on_the_results": {"notes": ["By their coarse meshes of k-points, the list's energies can be several meV off.", "Spins are opposed in half of the V–V pairs at 2.72 Å and in half at 3.49 Å.", "This is the lowest state found from 12 collinear starts. The list's distances and energies, per V, are from rougher runs with fewer k-points, on the structure relaxed from parallel spins. With the two compared states relaxed and with the full k-points, this state lies 17.4 meV per V below parallel spins. The list leaves out further states, from −6.7 up.", "By our own fit to the orders' energies, the couplings compete. So a non-collinear order, which this search leaves out, may be lower.", "In its magnetic order, a distortion shifts atoms by up to 0.03 Å, which is averaged out in the structure that is given."]}}